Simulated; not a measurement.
{"title": "GeCl₂(g) → GeCl₂*, at the two atoms of one dimer (bare Ge and bare Ge) on otherwise H-covered Si(001)-2×1", "sort": "addition to dangling bonds", "process": "epitaxy on Si from the vapour, or its doping, pretreatment or contamination", "equation": "GeCl₂(g) → GeCl₂*", "surface": "H-covered Si(001)-2×1: rows of dimers, eight to a cell. Each dangling bond bears H, except at the reacting site. The site is the two atoms of one dimer (Ge and Ge), which are bare. What it costs to uncover a site isn't counted. In the equation, * marks a group on the surface.", "molecules": ["dichlorogermylene"], "series": [{"series": "addition to dangling bonds, as the reaction changes (crystal: Si; face: (001)-2×1; cover of the other sites: H; at the two atoms of one dimer (bare Ge and bare Ge))", "what_changes": "the reaction", "here": "GeCl₂(g) → GeCl₂*"}, {"series": "addition to dangling bonds, as the site's atoms change (reaction: GeCl₂(g) → GeCl₂*; crystal: Si; face: (001)-2×1; cover of the other sites: H; site: the two atoms of one dimer)", "what_changes": "the site's atoms", "here": "at the two atoms of one dimer (bare Ge and bare Ge)"}, {"series": "addition to dangling bonds, as the cover of the other sites changes (reaction: GeCl₂(g) → GeCl₂*; crystal: Si; face: (001)-2×1; at the two atoms of one dimer (bare Ge and bare Ge))", "what_changes": "the cover of the other sites", "here": "H"}, {"series": "addition to dangling bonds, as the face changes (reaction: GeCl₂(g) → GeCl₂*; crystal: Si; cover of the other sites: H; site's atoms: Ge and Ge)", "what_changes": "the face", "here": "(001)-2×1, at the two atoms of one dimer (bare Ge and bare Ge)"}], "method": {"slab": "The slab has 7 atomic layers, and was built at the bulk's r²SCAN+rVV10 lattice constants. Its lowest two layers are held, as is the underside's ending of H. The top's reconstruction and cover were chosen, and weren't tested against others. For this record DFT relaxed all but the 64 held atoms of the slab's 158 (Ge₂Si₁₁₀H₄₆), in a periodic cell of 15.37 by 15.37 Å at 90° (2.36 nm²) that is 27.5 Å high.", "dft": "Plane-wave PAW DFT in our DFT code, with a cutoff of 510 eV (around which the plane waves fade out), the single k-point (0.25, 0.25), Gaussian smearing of 0.02 eV and a dipole correction. Each gas is one molecule in a box, at the same cutoff. Structures were converged on r²SCAN+rVV10's own forces, to 0.03 eV/Å unless a doubt says otherwise, by our optimiser, in which a learned potential only chooses the next point. Each energy is then a single point with a search for lower electronic states, magnetic ones included. The values in HSE06-D3(BJ), rev-vdW-DF2 and RPBE are such single points on r²SCAN+rVV10's structures, and not those methods' own minima or saddles. RPBE has no dispersion term, so can put a state that dispersion binds, as it does a large adsorbed molecule, far too high.", "search": "Paths were searched with the potential PET-MAD (PET-MAD-S 1.6, learned from r²SCAN without spin), with D3(BJ) added. From 1 choice of reacting atoms it relaxed 95 poses with the bonds half made, tried to climb from 2 of them to saddles, and drove the bonds from 26 other starts, and found 27 paths, repeats included. One of the lowest paths was then tried in DFT. A lower path, or another reaction altogether, may exist. Any barrier between the gas and the path's start wasn't searched for in DFT.", "clusters": "A value “on a cluster” is the slab's in HSE06-D3(BJ), plus the named method's less HSE06-D3(BJ)'s on H12Cl2Ge3Si7, which is cut from each structure around the reacting atoms, with H on its 12 cut bonds. A gas is its own cluster. Those runs are our DFT code's, all-electron and scalar-relativistic, with the functionals in x2c-TZVPPall with added diffuse functions, and with no counterpoise correction. Whatever the cluster leaves out, such as most of a molecule's binding by dispersion, stays the hybrid's. As a test of the cut, the change from r²SCAN+rVV10 to HSE06-D3(BJ) in the reaction energy differs by 0.04 eV between cluster and slab, or 3% of that value.", "zero_point_terms": "They are harmonic, from the vibrations of 9 atoms at and around the reacting bonds, with all the others held. Each is for r²SCAN+rVV10's own states, and needn't suit a method whose value is between others."}, "known_errors": ["This sort of step missed our check against measurements. Against the measured activation energy of acetylene's sticking on Si(001), with zero-point terms added and the lowest of our mechanisms, r²SCAN+rVV10 was 0.50 eV too low (311% of its size). On the same structures the error was 0.48 eV (302%) in HSE06-D3(BJ), 0.41 eV (255%) in rev-vdW-DF2, 0.01 eV (6%) in RPBE. An apparent activation energy of sticking is only a rough measure of the saddle's energy from the gas.", "In 94 random steps of this kind, a second search with two to four times the tries found a path more than 0.1 eV lower, or one with no barrier, in 6, where barriers averaged 1.0 eV. Six slower ones hadn't ended, and neither search can find a mechanism that wasn't among its routes.", "On our structures, mostly of non-metals, VASP's single points repeated 133 of r²SCAN+rVV10's barriers to 0.008 eV on average (1% of their mean size), and 159 reaction energies to 0.012 eV (1%). A finer k-mesh moved such values by under 0.01 eV on average (under 1%), and by 0.17 eV at most.", "Energies are electronic ones, extrapolated to no smearing, with no zero-point, thermal or entropy terms and no spin–orbit coupling. They hold for this slab and coverage, and the slab's size wasn't varied for this case."], "reacting_bonds": {"site_and_mechanism": "the Ge atom bridges the two sites", "bonds_to_form": ["Ge159–Ge11", "Ge159–Ge12"]}, "outcome": "No barrier was found along this path. DFT followed it downhill to the reacted state. It starts 0.20 eV below the reactants apart, with the gas's nearest atom 4.1 Å from one of the surface's. The gas can also stay whole, as the adsorbed complex, and the barrier from that is unknown.", "values": [{"quantity": "barrier from the path's start to its end", "definition": "No saddle was found, in r²SCAN+rVV10. The other methods didn't test that.", "eV": {"r²SCAN+rVV10": 0.0}}, {"quantity": "adsorption energy, with a bond of the step's already formed", "definition": "The energy of the adsorbed complex less that of the reactants apart. In that state Ge12–Ge159 formed already, so the step has begun. Only places near the reacting sites were searched.", "eV": {"r²SCAN+rVV10": -1.24, "HSE06-D3(BJ)": -1.36, "rev-vdW-DF2": -1.05, "RPBE": -0.15, "ωB97M-V on a cluster": -1.19}, "agreement": "The slab's 3 methods with dispersion agree on the sign, and span 0.31 eV, or 25% of r²SCAN+rVV10's value. RPBE, without dispersion, has the same sign as r²SCAN+rVV10.", "zero_point_term_to_add_eV": {"r²SCAN+rVV10": 0.03}}, {"quantity": "reaction energy", "definition": "The energy of the path's end less that of the reactants apart. It's negative where the step releases energy. The product is the minimum in which this path ends, and may not be the lowest.", "eV": {"r²SCAN+rVV10": -1.58, "HSE06-D3(BJ)": -1.62, "rev-vdW-DF2": -1.11, "RPBE": -0.53, "ωB97M-V on a cluster": -1.32}, "agreement": "The slab's 3 methods with dispersion agree on the sign, and span 0.51 eV, or 32% of r²SCAN+rVV10's value. RPBE, without dispersion, has the same sign as r²SCAN+rVV10.", "zero_point_term_to_add_eV": {"r²SCAN+rVV10": 0.04}}], "states": {"about": "All of these are r²SCAN+rVV10's, unless a key names another method. An atom's number is its place in the cell, and a bonded neighbour is any atom within about 1.3 times the sum of the covalent radii, which at a saddle can be a mere contact. Energies count from the surface before the step, with any arriving gas far away. Bader's charges are left out where their basins were doubtful, and on a slab with covalent bonds between like atoms, where their signs can mislead. Löwdin's are on another scale, and are too positive by the electrons that their orbitals miss, as their mean shows. A slab's gap and edges are those of the whole thin slab at its k-points, surface states and underside included, so they aren't the material's own. Those points omit Γ, so they can overstate even the slab's gap, and serve only to compare states. Where a molecule has no bound empty level, its LUMO is a state of its box. The dipole is the whole cell's, and is positive where its positive end is on top.", "in_order": [{"state": "the surface before the step", "is": "a minimum", "bonded_neighbours_Å": {"Ge11": "Si23 2.38, Si27 2.38, Ge12 2.48", "Ge12": "Si24 2.47, Si28 2.47, Ge11 2.48"}, "loewdin_charges_e": {"Ge11": 0.19, "Ge12": -0.16, "mean of all atoms": 0.04}, "gap_eV": {"r²SCAN+rVV10": 1.22, "HSE06-D3(BJ)": 1.64}, "band_edges_from_the_vacuum_eV": {"r²SCAN+rVV10": {"highest_filled": -5.28, "lowest_empty": -4.06}, "HSE06-D3(BJ)": {"highest_filled": -5.48, "lowest_empty": -3.83}}, "dipole_e_Å": 0.16}, {"state": "the arriving gas", "is": "a molecule of GeCl₂", "bonded_neighbours_Å": {"Ge159": "Cl160 2.18, Cl161 2.18"}, "loewdin_charges_e": {"Ge159": 0.61, "mean of all atoms": 0.05}, "homo_lumo_gap_eV": {"r²SCAN+rVV10": 3.62, "HSE06-D3(BJ)": 4.37}}, {"state": "the adsorbed complex", "is": "a minimum off the path, the lowest that was found with the gas whole, which may lie at another site", "energy_eV": -1.24, "lengths_Å": {"Ge159–Ge12": 2.61, "Cl160–Ge12": 3.42}, "bonded_neighbours_Å": {"Ge12": "Si24 2.41, Si28 2.41, Ge11 2.47, Ge159 2.61", "Ge159": "Cl161 2.29, Cl160 2.29, Ge12 2.61", "Cl160": "Ge159 2.29"}, "loewdin_charges_e": {"Ge12": -0.05, "Ge159": 0.37, "Cl160": -0.33, "mean of all atoms": 0.04}, "gap_eV": {"r²SCAN+rVV10": 0.99, "HSE06-D3(BJ)": 1.41}, "dipole_e_Å": -0.16}, {"state": "the path's start", "is": "no minimum, but the point from which DFT's free relaxation began, as the potential's search placed it", "energy_eV": -0.2, "lengths_Å": {"Ge159–Ge11": 4.49, "Ge159–Ge12": 4.12}}, {"state": "the path's end", "is": "a minimum", "energy_eV": -1.58, "lengths_Å": {"Ge159–Ge11": 2.43, "Ge159–Ge12": 2.43}, "bonded_neighbours_Å": {"Ge11": "Si27 2.38, Si23 2.38, Ge159 2.43, Ge12 2.61", "Ge12": "Si28 2.38, Si24 2.38, Ge159 2.43, Ge11 2.61", "Ge159": "Cl160 2.17, Cl161 2.17, Ge12 2.43, Ge11 2.43"}, "loewdin_charges_e": {"Ge11": -0.09, "Ge12": -0.09, "Ge159": 0.59, "mean of all atoms": 0.04}, "gap_eV": {"r²SCAN+rVV10": 1.95, "HSE06-D3(BJ)": 2.34}, "dipole_e_Å": -0.2}]}, "structures": {"about": "Positions in Å of the reacting groups and the atoms that hold them, with the vacuum along +z. The slab is periodic in its plane, so two bonded atoms may be printed a cell apart. The minima and saddles are r²SCAN+rVV10's.", "the path's start": "Ge11 8.72 7.69 14.66; Ge12 11.08 7.69 15.41; Si23 7.77 5.70 13.76; Si24 11.43 5.82 13.83; Si27 7.77 9.67 13.76; Si28 11.43 9.56 13.83; Ge159 9.28 7.99 19.11; Cl160 10.27 9.44 20.42; Cl161 9.69 6.15 20.21", "the path's end": "Ge11 8.30 7.69 14.94; Ge12 10.91 7.69 14.93; Si23 7.77 5.69 13.76; Si24 11.44 5.69 13.76; Si27 7.77 9.69 13.76; Si28 11.44 9.69 13.76; Ge159 9.61 7.69 16.99; Cl160 9.60 9.44 18.26; Cl161 9.60 5.93 18.26"}, "run_times": ["relaxations with the learned potential PET-MAD and D3(BJ) (158 atoms): 49 s on 8 vCPUs (AMD EPYC).", "search for the step's paths with the learned potential PET-MAD and D3(BJ) (161 atoms): 4,113 s on 16 vCPUs (AMD EPYC).", "r²SCAN+rVV10 relaxation in our DFT code, with the learned potential PET-MAD choosing the steps, 4 runs (158 to 161 atoms): 65 to 296 s each on 16 vCPUs (AMD EPYC, Intel Xeon).", "r²SCAN+rVV10 single point in our DFT code, with a search for lower electronic states, 6 runs (158 to 161 atoms): 97 to 194 s each on 16 vCPUs (AMD EPYC, Intel Xeon).", "r²SCAN+rVV10 relaxation of a molecule in our DFT code, with the learned potential PET-MAD choosing the steps (3 atoms): 22 s on 8 vCPUs (Intel Xeon).", "r²SCAN+rVV10 single point of a molecule in our DFT code, with a search for lower electronic states (3 atoms): 21 s on 8 vCPUs (AMD EPYC).", "r²SCAN+rVV10 search for saddles and their ends in our DFT code, with the learned potential PET-MAD choosing the steps (161 atoms): 322 s on 16 vCPUs (AMD EPYC).", "rev-vdW-DF2 single point of a molecule in our DFT code, with a search for lower electronic states (3 atoms): 19 s on 8 vCPUs (AMD EPYC).", "RPBE single point of a molecule in our DFT code, with a search for lower electronic states (3 atoms): 12 s on 8 vCPUs (AMD EPYC).", "HSE06-D3(BJ) single point of a molecule in our DFT code, with a search for lower electronic states (3 atoms): 21 s on 8 vCPUs (AMD EPYC).", "rev-vdW-DF2 single point in our DFT code, with a search for lower electronic states (158 atoms): 64 s on 16 vCPUs (AMD EPYC).", "RPBE single point in our DFT code, with a search for lower electronic states (158 atoms): 59 s on 16 vCPUs (AMD EPYC).", "HSE06-D3(BJ) single point in our DFT code, with a search for lower electronic states (158 atoms): 24 s on one H200.", "rev-vdW-DF2 single points on 2 structures in our DFT code, with a search for lower electronic states (161 atoms): 367 s on 16 vCPUs (Intel Xeon).", "RPBE single points on 2 structures in our DFT code, with a search for lower electronic states (161 atoms): 152 s on 16 vCPUs (AMD EPYC).", "HSE06-D3(BJ) single points on 2 structures in our DFT code, with a search for lower electronic states (161 atoms): 53 s on one H200.", "r²SCAN+rVV10 force constants by finite differences in our DFT code, 3 runs (158 to 161 atoms): 391 to 840 s each on 16 vCPUs (AMD EPYC).", "r²SCAN+rVV10 force constants by finite differences in our DFT code (3 atoms): 50 s on 8 vCPUs (AMD EPYC).", "single points of a molecule or a capped cluster in HSE06-D3(BJ), ωB97M-V, r²SCAN+rVV10, in a triple-zeta basis, in our DFT code, 4 runs (3 to 24 atoms): 7 to 65 s each on 8 vCPUs (AMD EPYC)."]}